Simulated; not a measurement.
{"subject": "wurtzite CdS with Al on 6.25% of the Cd sites (1.2×10²¹ cm⁻³)", "series": ["Dopants on 6.25% of the Cd sites of wurtzite CdS (1.2×10²¹ cm⁻³)", "Al on Cd in wurtzite CdS"], "host": {"name": "wurtzite CdS", "space_group": "P6_3mc", "conventional_vectors_ang": {"a": [2.072, 3.588, 0.0], "b": [2.072, -3.588, 0.0], "c": [0.0, 0.0, -6.736]}, "about": "Its lattice was relaxed beforehand in our DFT code, with r²SCAN+rVV10.", "conduction_edge_at": "Γ", "valence_edge_at": "Γ"}, "cell": {"about": "One neutral dopant in a periodic cell with the undoped lattice, so the dopants form an ordered array, all of them substitutional, with no pairs, clusters or compensating defects. It doesn't show whether so much can be dissolved, or how much of it would be active in a real sample. In particular, one neutral dopant can't form a negative DX centre by taking another's electron.", "formula": "Cd15S16Al", "nearest_dopants_apart_ang": 8.3, "vectors_ang": [[4.144, 7.177, 0.0], [-4.144, 7.177, 0.0], [0.0, 0.0, 13.472]]}, "structure": {"method": "r²SCAN in VASP 6.6.1 (our patched build), on a k-mesh of 4×4×4, shifted off Γ, with our own optimiser. PBEsol first relaxed 6 starts with no symmetry in a cell of 72 atoms: the dopant on its site, with its neighbours moved out or in, with a bond broken in either of two ways, and shaken. r²SCAN then relaxed the lowest few there, each with the symmetry that it nearly had, and the best once more with no symmetry and a bond stretched. The lowest, and up to three others that might be lower at this concentration, were then relaxed in this cell. A form with less symmetry is taken only if it's lower by about 0.03 eV. In r²SCAN, a dopant whose valence differs from the replaced atom's began with a moment, and unless one is given lost it, or was lower without it. A hybrid's own relaxation, which wasn't run, might trap a carrier that this leaves free.", "site": "Cd site, beside 4 S", "point_group": "3m", "keeps_the_site's_symmetry": true, "dopant's_move_ang": 0.01, "bonds_ang": ["S 2.290", "S 2.305", "S 2.305", "S 2.305"], "the_replaced_atom's_bonds_ang": ["S 2.532", "S 2.532", "S 2.532", "S 2.538"], "atoms_near_the_dopant_ang": ["Al 0.000 0.000 0.000", "S 0.000 0.000 2.290", "S 0.000 2.183 -0.740", "S 1.891 -1.092 -0.740", "S -1.891 -1.092 -0.740", "Cd 0.000 2.358 -3.342", "Cd 2.042 -1.179 -3.342", "Cd -2.042 -1.179 -3.342", "Cd 0.000 2.398 3.319", "Cd 2.077 -1.199 3.319", "Cd -2.077 -1.199 3.319"]}, "lattice_strain": {"method": "r²SCAN in VASP 6.6.1 (our patched build): the doped cell's stress, less the undoped cell's and corrected for the plane waves' cutoff and the forces left on its atoms, over the host's stiffness. This is the strain that would free the cell, to first order, averaged over the dopant's orientations. It includes the free carriers' own effect. The bands below are at the undoped lattice, and the gap's further change is the undoped host's under this strain, in r²SCAN.", "known_error": "Against measured lattices, for 17 dopants in Si, Ge, diamond, GaAs, GaSb and two oxides, the median error in the strain over the dopants' density was 0.25 Å³, or 9%, with every sign right, which passed our check. In those oxides, Nb's in SrTiO₃ was 1% too large, and Sn's in In₂O₃ 37% too small. It has no layered host.", "mean_linear_strain_percent": -0.163, "by_axis_percent": {"across c": -0.247, "along c": 0.005}, "linear_strain_over_the_dopants'_density_ang3": -1.31, "gap's_further_change_eV": 0.007}, "bands": {"method": "Each method is a self-consistent run in VASP 6.6.1 (our patched build) on the structure above, with a Gaussian smearing of 0.08 eV and no spin–orbit coupling. Our own script unfolds its orbitals by projecting them on the host's Bloch states. A doped cell's band edge is where most of the weight of the host's edge state has gone, so the dopant's own states may lie in the gap beyond it. Where the dopant splits degenerate states, an edge or valley is the mean of those that fold onto one k-point of the cell. Changes are from the same cell with no dopant, and an edge's own shift is against the mean potential at the cores of the host's atoms beyond the dopant's neighbours. A share on an atom is that of the weight within all the atoms' spheres. Carriers count as free where over half of their orbital (or 35%, if that gives a whole number of them) lies on the host's few states nearest the edge, or nearly all on its nearest dozen, and the edge itself holds some. Two filled orbitals that share one such state evenly count as one. The plane waves reach 330 eV, with the PAW files Al_GW, Cd_GW and S_GW. The undoped host's Fermi surface for that many carriers comes from fine k-meshes of its primitive cell, in the same method, at 0 K, and gives the rigid bands' values. The unfolded band's shift and slope at one pair of k-points then give the values with the dopant, and those with the same carriers in a uniform background in its place. Those points lie away from the array's Bragg planes, on HSE06's surface for the nearest of 0.5, 1, 2 or 3 carriers in the cell. An ordered array also slows an orbital just by mixing in the host's states that it folds nearby, as a random alloy wouldn't. So the slope is divided by that which the same mixture of up to 14 of the nearest would have in the rigid bands. The Fermi level and the edges keep the array's repulsion between those states, except among nearly level ones, whose mean is taken. The optical mass is ne²/ε₀ωp², with ωp unscreened, so a measured plasma edge lies lower by about √ε∞. It has no enhancement by phonons. None of these functionals has the carriers' dynamical screening, which narrows a real doped crystal's gap, and only the hybrid has part of their exchange. The absorption edge is the lowest vertical transition that the carriers don't block, whether or not it's allowed, with no excitons or band tails. The band that holds no carriers is taken to shift as its edge does. The array folds host states near the conduction edge onto each other, and the dopant's self-consistent potential mixes them. The scattering potential is the root-mean-square matrix element between those that first become nearly level, about 0.85 eV from the edge and 0.47 Å⁻¹ apart, times the cell's volume. Where a second band is nearly level at the same wavevector, the mean includes the element with it too, which may be zero by symmetry. In the Born approximation the rate of scattering between them goes as its square. It isn't a mobility, and says nothing of scattering between other states. It's left out where the dopant mixes them strongly with further levels.", "known_error": "The masses missed our check against measured plasma energies: for 10 pairs of host and dopant, HSE06's median error was 32%, and the meta-GGAs' 19 to 34%. In HSE06, Mo in In₂O₃ got no mass, and counts as a miss. P in Ge was within 1%, Sn in In₂O₃ about 10% too light, C in GaAs 45% too heavy, and Nb in SrTiO₃ 65% too light. Two labs' masses for Al in ZnO themselves differ by a factor of 1.8. The rise of the absorption edge, or of the Fermi level over the valence edge, missed our check: for 10 donors in oxides and GaN, HSE06's was always above the measured one, by a median of 0.24 eV, or 82%, and the meta-GGAs' by 0.23 to 0.29 eV. It had the right order in 39 of the 41 pairs of one lab's samples that differ by over 0.05 eV. The gap's narrowing by carriers missed our check: for Si in β-Ga₂O₃ and Zn in GaAs, HSE06 gave only about 12% of that inferred from measurements, and the meta-GGAs about 5%. In our tests on F in ZnO and Al in Si, a cutoff of 620 eV with finer grids moved the meta-GGAs' change of gap, Fermi level and mass by at most 1%. For Al in 54 atoms of Si, a finer k-mesh moved HSE06's by 3%, 1% and under 1%. The array's shape matters. For 147 dopants in two shapes of cell, scaled to one concentration, r²SCAN's change of gap differed by a median of 0.012 eV (28% of it), and for one in ten by over 0.04 eV, or more than its own size. Between two shapes of cell, for 120 donors and acceptors in r²SCAN, the dopant's effect on the Fermi level differed by a median of 0.006 eV (2% of its depth), and for one in ten by over 0.04 eV (9%). Its effect on the mass differed by under 4% of the mass for nine in ten.", "HSE06, a screened hybrid": {"k_mesh": "3×3×3, through Γ", "spin": "It was run without spin.", "outcome": "Each dopant gives 1 free electron to the host's conduction band, or 1.2×10²¹ cm⁻³.", "undoped_gap_eV": 2.215, "gap_change_eV": -0.195, "conduction_edge": {"shift_eV": -0.265, "weight_kept_percent": 96, "on_the_dopant_percent": 3.7}, "valence_edge": {"shift_eV": -0.07, "weight_kept_percent": 81, "on_the_dopant_percent": 0.1, "split_between": [{"shift_eV": -0.579, "weight_percent": 8}, {"shift_eV": -0.07, "weight_percent": 81}]}, "free_electrons": {"with_the_dopant": {"fermi_level_above_the_conduction_edge_eV": 1.389, "fermi_level_above_the_valence_edge_eV": 3.408, "absorption_edge's_rise_eV": 1.447, "optical_mass_in_electron_masses": 0.475, "unscreened_plasma_energy_eV": 1.9}, "undoped_in_a_uniform_background": {"gap_change_eV": -0.145, "fermi_level_above_the_conduction_edge_eV": 1.424, "absorption_edge's_rise_eV": 1.532, "optical_mass_in_electron_masses": 0.469, "unscreened_plasma_energy_eV": 1.92}, "undoped_with_rigid_bands": {"fermi_level_above_the_conduction_edge_eV": 1.377, "absorption_edge's_rise_eV": 1.63, "optical_mass_in_electron_masses": 0.481, "optical_mass_by_axis": {"across c": 0.492, "along c": 0.459}, "unscreened_plasma_energy_eV": 1.89, "states_at_the_fermi_level_per_eV_cm3": 2.2e+21}}, "band_at_the_fermi_surface": {"slope_over_the_undoped_band's": 1.01, "with_only_the_seven_nearest_put_down_to_the_array": 1.01, "with_the_array's_own_slowing": 1.0, "weight_kept_percent": 93, "on_the_dopant_percent": 3.2, "mostly_in_its_shell": "s", "on_the_replaced_atom_when_undoped_percent": 2.9}, "scattering_potential_for_electrons_eV_ang3": 86.0, "notes": ["The dopant's effect on the Fermi level's depth is uncertain, as another method's note shows."]}, "r²SCAN, a meta-GGA": {"k_mesh": "6×6×6, shifted off Γ", "spin": "It was run without spin.", "outcome": "Each dopant gives 1 free electron to the host's conduction band, or 1.2×10²¹ cm⁻³.", "undoped_gap_eV": 1.659, "gap_change_eV": -0.085, "conduction_edge": {"shift_eV": -0.147, "weight_kept_percent": 97, "on_the_dopant_percent": 3.3}, "valence_edge": {"shift_eV": -0.062, "weight_kept_percent": 80, "on_the_dopant_percent": 0.1, "split_between": [{"shift_eV": -0.552, "weight_percent": 8}, {"shift_eV": -0.062, "weight_percent": 80}]}, "free_electrons": {"with_the_dopant": {"fermi_level_above_the_conduction_edge_eV": 1.318, "fermi_level_above_the_valence_edge_eV": 2.892, "absorption_edge's_rise_eV": 1.462, "optical_mass_in_electron_masses": 0.516, "unscreened_plasma_energy_eV": 1.83}, "undoped_in_a_uniform_background": {"gap_change_eV": -0.037, "fermi_level_above_the_conduction_edge_eV": 1.357, "absorption_edge's_rise_eV": 1.548, "optical_mass_in_electron_masses": 0.506, "unscreened_plasma_energy_eV": 1.84}, "undoped_with_rigid_bands": {"fermi_level_above_the_conduction_edge_eV": 1.348, "absorption_edge's_rise_eV": 1.576, "optical_mass_in_electron_masses": 0.507, "optical_mass_by_axis": {"across c": 0.519, "along c": 0.486}, "unscreened_plasma_energy_eV": 1.84, "states_at_the_fermi_level_per_eV_cm3": 2.3e+21}, "rigid_bands'_change_with_spin_orbit_coupling": {"fermi_level's_depth_eV": -0.002, "optical_mass_percent": 0}}, "band_at_the_fermi_surface": {"slope_over_the_undoped_band's": 0.98, "with_only_the_seven_nearest_put_down_to_the_array": 0.98, "with_the_array's_own_slowing": 0.97, "weight_kept_percent": 93, "on_the_dopant_percent": 2.8, "mostly_in_its_shell": "s", "on_the_replaced_atom_when_undoped_percent": 2.9}, "scattering_potential_for_electrons_eV_ang3": 67.0, "notes": ["The dopant's effect on the Fermi level's depth is uncertain. Against the uniform background it's -0.04 eV by the sampled k-points, but -0.07 eV by the two cells' own k-meshes, of a depth of 1.32 eV."]}, "TASK, a meta-GGA made for band gaps": {"k_mesh": "6×6×6, shifted off Γ", "spin": "It was run without spin.", "outcome": "Each dopant gives 1 free electron to the host's conduction band, or 1.2×10²¹ cm⁻³.", "undoped_gap_eV": 2.784, "gap_change_eV": -0.132, "conduction_edge": {"shift_eV": -0.196, "weight_kept_percent": 96, "on_the_dopant_percent": 2.8}, "valence_edge": {"shift_eV": -0.064, "weight_kept_percent": 80, "on_the_dopant_percent": 0.1, "split_between": [{"shift_eV": -0.568, "weight_percent": 8}, {"shift_eV": -0.064, "weight_percent": 80}]}, "free_electrons": {"with_the_dopant": {"fermi_level_above_the_conduction_edge_eV": 1.181, "fermi_level_above_the_valence_edge_eV": 3.834, "absorption_edge's_rise_eV": 1.158, "optical_mass_in_electron_masses": 0.538, "unscreened_plasma_energy_eV": 1.79}, "undoped_in_a_uniform_background": {"gap_change_eV": -0.106, "fermi_level_above_the_conduction_edge_eV": 1.227, "absorption_edge's_rise_eV": 1.23, "optical_mass_in_electron_masses": 0.52, "unscreened_plasma_energy_eV": 1.82}, "undoped_with_rigid_bands": {"fermi_level_above_the_conduction_edge_eV": 1.203, "absorption_edge's_rise_eV": 1.312, "optical_mass_in_electron_masses": 0.529, "optical_mass_by_axis": {"across c": 0.548, "along c": 0.494}, "unscreened_plasma_energy_eV": 1.8, "states_at_the_fermi_level_per_eV_cm3": 2.4e+21}}, "band_at_the_fermi_surface": {"slope_over_the_undoped_band's": 0.98, "with_only_the_seven_nearest_put_down_to_the_array": 0.98, "with_the_array's_own_slowing": 0.97, "weight_kept_percent": 93, "on_the_dopant_percent": 2.1, "mostly_in_its_shell": "s", "on_the_replaced_atom_when_undoped_percent": 3.2}, "scattering_potential_for_electrons_eV_ang3": 80.0, "notes": ["The dopant's effect on the Fermi level's depth is uncertain. Against the uniform background it's -0.05 eV by the sampled k-points, but -0.09 eV by the two cells' own k-meshes, of a depth of 1.18 eV."]}, "LAK, a meta-GGA made for gaps and bonding": {"k_mesh": "6×6×6, shifted off Γ", "spin": "It was run without spin.", "outcome": "Each dopant gives 1 free electron to the host's conduction band, or 1.2×10²¹ cm⁻³.", "undoped_gap_eV": 2.002, "gap_change_eV": -0.081, "conduction_edge": {"shift_eV": -0.137, "weight_kept_percent": 96, "on_the_dopant_percent": 3.6}, "valence_edge": {"shift_eV": -0.057, "weight_kept_percent": 80, "on_the_dopant_percent": 0.1, "split_between": [{"shift_eV": -0.537, "weight_percent": 9}, {"shift_eV": -0.057, "weight_percent": 80}]}, "free_electrons": {"with_the_dopant": {"fermi_level_above_the_conduction_edge_eV": 1.251, "fermi_level_above_the_valence_edge_eV": 3.172, "absorption_edge's_rise_eV": 1.403, "optical_mass_in_electron_masses": 0.52, "unscreened_plasma_energy_eV": 1.82}, "undoped_in_a_uniform_background": {"gap_change_eV": -0.003, "fermi_level_above_the_conduction_edge_eV": 1.286, "absorption_edge's_rise_eV": 1.515, "optical_mass_in_electron_masses": 0.508, "unscreened_plasma_energy_eV": 1.84}, "undoped_with_rigid_bands": {"fermi_level_above_the_conduction_edge_eV": 1.285, "absorption_edge's_rise_eV": 1.518, "optical_mass_in_electron_masses": 0.508, "optical_mass_by_axis": {"across c": 0.518, "along c": 0.489}, "unscreened_plasma_energy_eV": 1.84, "states_at_the_fermi_level_per_eV_cm3": 2.3e+21}}, "band_at_the_fermi_surface": {"slope_over_the_undoped_band's": 0.98, "with_only_the_seven_nearest_put_down_to_the_array": 0.97, "with_the_array's_own_slowing": 0.96, "weight_kept_percent": 92, "on_the_dopant_percent": 3.1, "mostly_in_its_shell": "s", "on_the_replaced_atom_when_undoped_percent": 3.0}, "scattering_potential_for_electrons_eV_ang3": 75.0, "notes": ["The dopant's effect on the Fermi level's depth is uncertain, as another method's note shows."]}, "agreement": "The methods agree on the number of free carriers. At the undoped lattice the gap narrows in HSE06, r²SCAN, TASK and LAK. Against the rigid bands', the optical mass changes by no more than 8% in HSE06, r²SCAN, TASK and LAK."}, "run_times": ["PBEsol relaxation of a doped cell in VASP, 6 runs (72 atoms): 793 to 2,211 s each on 8 vCPUs (AMD EPYC, Intel Xeon).", "r²SCAN relaxation of a doped cell in VASP, 2 runs (72 atoms): 1,657 to 2,827 s each on 32 vCPUs (AMD EPYC, Intel Xeon).", "r²SCAN relaxation of a doped cell in VASP (32 atoms): 462 s on 16 vCPUs (AMD EPYC).", "r²SCAN bands of the doped cell in VASP (32 atoms): 787 s on 16 vCPUs (Intel Xeon).", "r²SCAN stress of the doped cell in VASP (32 atoms): 792 s on 16 vCPUs (AMD EPYC).", "r²SCAN stress of the undoped cell in VASP (32 atoms): 961 s on 16 vCPUs (AMD EPYC).", "r²SCAN bands of the undoped cell in VASP (32 atoms): 625 s on 16 vCPUs (AMD EPYC).", "r²SCAN bands of the undoped cell with carriers in a uniform background in VASP (32 atoms): 405 s on 16 vCPUs (AMD EPYC).", "TASK bands of the doped cell in VASP (32 atoms): 945 s on 16 vCPUs (AMD EPYC).", "TASK bands of the undoped cell in VASP (32 atoms): 561 s on 16 vCPUs (Intel Xeon).", "TASK bands of the undoped cell with carriers in a uniform background in VASP (32 atoms): 552 s on 16 vCPUs (Intel Xeon).", "LAK bands of the doped cell in VASP (32 atoms): 827 s on 16 vCPUs (AMD EPYC).", "LAK bands of the undoped cell in VASP (32 atoms): 917 s on 16 vCPUs (AMD EPYC).", "LAK bands of the undoped cell with carriers in a uniform background in VASP (32 atoms): 751 s on 16 vCPUs (AMD EPYC).", "HSE06 bands of the doped cell in VASP (32 atoms): 5,358 s on 32 vCPUs (Intel Xeon).", "HSE06 bands of the undoped cell in VASP (32 atoms): 6,590 s on 32 vCPUs (AMD EPYC).", "HSE06 bands of the undoped cell with carriers in a uniform background in VASP (32 atoms): 5,479 s on 32 vCPUs (AMD EPYC)."]}